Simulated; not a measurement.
{"formula": "CrNi7", "space_group": "P-6m2", "property": "plasma frequency and Fermi velocity", "method": {"name": "r²SCAN", "program": "The DFT code and BoltzTraP2 26.3.1", "known_error": "In our tests on 28 metals, its plasma frequencies missed the measured ones by 13% in the median and were mostly too high, most of all in the magnets Fe and FeSn, at 1.7 and 2.6 times the measured."}, "notes": ["BoltzTraP2 interpolated the bands from 1190 irreducible k-points. The sums over the Fermi surface are at 300 K, without spin–orbit coupling. The plasma frequency is Drude's, unscreened. All electrons are taken to have one mean free path λ, which isn't calculated. Correlations that make electrons heavier are left out.", "These are the figures of the magnetic order that is given, and can change much with that order.", "The remaining notes are on the crystal's structure and ground state.", "r²SCAN puts the magnetic metals Cr, Fe and Co too low in energy beside many of their compounds, so one that has been made can seem unstable, most of all where that element is among its competing phases.", "r²SCAN can give a metal moments that are too large, or that the real one lacks, and can choose the wrong order."], "caution": "The crystal's structure or ground state is in some doubt; see the notes after the results.", "structure": {"cell": {"a": 4.973, "c": 4.057}, "sites": [["Cr", "1a", 0, 0, 0], ["Ni", "1d", "1/3", "2/3", 0.5], ["Ni", "3j", 0.4987, 0.5013, 0], ["Ni", "3k", 0.8292, 0.1708, 0.5]], "relaxed_in": "r²SCAN", "starting_structure": "a calculated one from the Alexandria database"}, "values": {"plasma_frequency_eV": 3.77, "rms_fermi_velocity_1e5_m_per_s": 2.14, "resistivity_times_mean_free_path_1e-16_ohm_m2": 8.59, "lowest_plasma_frequency_eV": 3.29, "highest_plasma_frequency_eV": 3.99, "resistivity_times_mean_free_path_along_best_axis_1e-16_ohm_m2": 7.99, "resistivity_times_mean_free_path_along_worst_axis_1e-16_ohm_m2": 8.92, "spin_polarisation_of_current_percent": -2}, "ground_state": {"method": "r²SCAN", "program": "dft", "energy_above_hull_meV_per_atom": 58, "magnetic_order": "ferromagnetic"}, "notes_on_the_results": {"notes": ["The plasma frequency is 3.99 eV in the ab plane and 3.29 along c, with a root mean square of 3.77.", "The resistivity times λ is 8.92 × 10⁻¹⁶ Ω m² in the ab plane and 7.99 along c, with a harmonic mean of 8.59.", "The mean plasma frequency is 2.64 eV for the majority spin and 2.69 eV for the minority spin, which add in squares. In these sums the two spins have 0.31 and 0.99 states per eV and atom, with root-mean-square velocities of 3.06 and 1.75 × 10⁵ m/s. With one relaxation time, the current's spin polarisation is 2%, in favour of the minority spin.", "The remaining notes are on the crystal's structure and ground state.", "Another structure of this formula, one from Alexandria in space group Fm-3m, lies 21 meV per atom below the crystal."]}, "run_times": {"this_property": ["r²SCAN single point with band energies, 10 runs (8 atoms, 1,200 k-points, spin-polarised): from 27 s (bands at 98 k-points) to 80 s (bands at 240 k-points) on 16 vCPUs (Intel Xeon), summing to 8.4 min.", "BoltzTraP2, band interpolation and Boltzmann transport, 4 runs (8 atoms): from 9 s (22 bands, 189 irreducible k-points) to 27 s (22 bands, 1,190 irreducible k-points) on 4 vCPUs (Intel Xeon), summing to 57 s.", "Together these used 2.3 vCPU-hours."]}}